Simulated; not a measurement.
{"formula": "CaMg3Ni2", "space_group": "P6/mmm", "property": "electric field gradients and quadrupole couplings", "method": {"name": "r²SCAN", "program": "our DFT code", "known_error": "In our tests on 74 crystals, 83 quadrupole couplings of various elements lay typically 10% from the measured ones, and within 25% four times in five, though small ones can be far off."}, "notes": ["The gradients are for atoms at rest. Vzz is the tensor's principal value of largest size. A coupling is the size of eQVzz/h, for the isotope's tabulated quadrupole moment Q (Stone, IAEA, INDC(NDS)-0833, 2021). A site's number counts its element's sites in the structure's order.", "The gradient at Ni is less sure than the known error says. In our repeats of gradients over 0.3 × 10²¹ V/m² that passed our other checks, our DFT code's and VASP's sizes differed by over a quarter at 17 of 48 sites of Ni and 12 of 44 of Ir, against 4% of all others."], "caution": "Some of these results are doubtful; see the notes after them.", "values": {"sites": {"Ca1": {"Vzz_1e21_V_per_m2": 3.95, "asymmetry": 0.0, "isotope": "43Ca", "quadrupole_coupling_size_MHz": 3.89, "highest_NQR_line_MHz": 0.835}, "Ca2": {"Vzz_1e21_V_per_m2": 0.03}, "Mg1": {"Vzz_1e21_V_per_m2": -2.24, "asymmetry": 0.6, "Vzz_axis": "at right angles to c", "isotope": "25Mg", "quadrupole_coupling_size_MHz": 10.8, "highest_NQR_line_MHz": 3.05}, "Mg2": {"Vzz_1e21_V_per_m2": 2.02, "asymmetry": 0.61, "Vzz_axis": "at right angles to c", "isotope": "25Mg", "quadrupole_coupling_size_MHz": 9.74, "highest_NQR_line_MHz": 2.75}, "Ni": {"Vzz_1e21_V_per_m2": -1.85, "asymmetry": 0.31, "isotope": "61Ni", "quadrupole_coupling_size_MHz": 7.25, "highest_NQR_line_MHz": 3.68}}}, "structure": {"cell": {"a": 9.652, "c": 4.311}, "sites": [["Ca", "1a", 0, 0, 0], ["Ca", "2d", "1/3", "2/3", 0.5], ["Mg", "3f", 0.5, 0, 0], ["Mg", "6k", 0.2937, 0, 0.5], ["Ni", "6l", 0.1755, 0.351, 0]], "relaxed_in": "r²SCAN", "starting_structure": "a guess, made by putting other elements into another crystal's structure, and relaxing or resizing it with learned potentials"}, "ground_state": {"method": "r²SCAN", "program": "our DFT code", "energy_above_hull_meV_per_atom": 104, "magnetic_order": "none"}, "notes_on_the_results": {"notes": ["At Ca1, Ca2 and Ni, a coarser mesh of k-points may change the gradient by up to a quarter, or by 0.04 × 10²¹ V/m² where it is small.", "At Ca2 the asymmetry comes out as 0.00, and 43Ca's coupling and highest NQR line as 0.026 and 0.006 MHz. Only Vzz is given as a value, and it shows only that the gradient is near zero, since in a metal so small a one may be mostly the k-mesh's noise."]}, "run_times": {"this_property": ["Our DFT code, r²SCAN single point with electric field gradients (18 atoms, 735 k-points): 12 s on 16 vCPUs (AMD EPYC).", "Our DFT code, r²SCAN single point with electric field gradients (18 atoms, 300 k-points): 42 s on 4 vCPUs (Intel Xeon).", "Together these used 6.0 vCPU-minutes."]}}